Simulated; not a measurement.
{"formula": "TiCoPtAl", "space_group": "F-43m", "property": "Bader charges", "method": {"name": "r²SCAN, with Bader's analysis of the density", "program": "our DFT code", "known_error": "In our tests on over 100 crystals, our DFT code's and VASP's mean charges of an element differed by 0.01 e in the median, and by about 0.3 e at most, in perchlorates, where our DFT code's match a calculation with all the electrons."}, "notes": ["A Bader charge is not an oxidation state: in a salt it's usually smaller, and in an alloy it also counts how the atoms share the space.", "Our own script averages the atoms' charges, and gives any maximum of the density on a bond between two like atoms of a non-metal or metalloid to those atoms.", "Electrons between the atoms, as in an electride, count as an atom's unless the density has a maximum there.", "The values leave out spin–orbit coupling.", "The remaining notes are on the crystal's structure and ground state.", "r²SCAN can give a metal moments that are too large, or that the real one lacks, and can choose the wrong order."], "caution": "The crystal's structure or ground state is in some doubt; see the notes after the results.", "structure": {"cell": {"a": 6.067}, "sites": [["Ti", "4a", 0, 0, 0], ["Co", "4c", 0.25, 0.25, 0.25], ["Pt", "4d", 0.75, 0.75, 0.75], ["Al", "4b", 0.5, 0.5, 0.5]], "relaxed_in": "r²SCAN", "starting_structure": "a calculated one from the Open Quantum Materials Database"}, "values": {"mean_charges_e": {"Ti": 1.5, "Co": -0.57, "Pt": -2.78, "Al": 1.85}, "mean_basin_volumes_Å3": {"Ti": 9.2, "Co": 14.6, "Pt": 25.8, "Al": 6.2}}, "ground_state": {"method": "r²SCAN", "program": "our DFT code", "energy_above_hull_meV_per_atom": 0, "magnetic_order": "ferromagnetic", "kind_of_order_is_decided_in_this_method": false}, "notes_on_the_results": {"notes": ["The remaining notes are on the crystal's structure and ground state.", "The magnetic order is undecided, since the lowest states are too close to rank with confidence.", "The gap depends on the order: in r²SCAN and on the same k-points, another state, with opposed spins and no net moment, has a gap of 0.21 eV."]}, "run_times": {"this_property": ["Our DFT code, r²SCAN single point with Bader charges (4 atoms, 16×16×16 k-mesh, spin-polarised): 88 s on 4 vCPUs (Intel Xeon)."]}}